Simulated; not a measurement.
{"formula": "Tl3Pb2UTe6", "space_group": "C2/m", "property": "effective masses", "method": {"name": "r²SCAN+rVV10 without spin–orbit coupling or phonons, as the bare bands' conductivity masses, averaged over each edge's carriers at 300 K", "program": "The DFT code and BoltzTraP2 26.3.1"}, "notes": ["A carrier's mass is the harmonic mean over directions.", "The distance to the next band is the least at one k-point, among the states within 0.1 eV of the edge.", "The moments are held in their order, which a real crystal may have lost at 300 K. Another order, even of nearly the same energy, can halve or double a heavy mass.", "In reality an actinide's 5f bands are much changed by spin–orbit coupling and by correlation, which are left out, so the figures for any edge that is made of them are only a rough guide.", "The remaining notes are on the crystal's structure and ground state.", "A partly filled 5f shell has several states in r²SCAN, and a calculation can end in one that is up to 0.1 eV per atom above the lowest, with another gap and another ranking of the magnetic orders.", "The ground state's moments on uranium are the spins alone, without the orbital moments that spin–orbit coupling brings. The real moments on uranium, and their order, may be quite different, or they may vanish.", "With moments on an open 5f shell, the gap in r²SCAN+rVV10 was typically one to two thirds of HSE06's in our tests, both without spin–orbit coupling, which may narrow them.", "r²SCAN+rVV10 can choose the wrong magnetic order, or give one to a crystal that really has none."], "caution": "Some of these results are doubtful; see the notes after them.", "values": {"electron_mass_mₑ": 3.6, "electron_masses_by_direction_mₑ": {"along b": 2.0, "along a": 3.4, "normal to the ab plane": 31}, "electron_density_of_states_mass_mₑ": 6.1, "effective_density_of_conduction_states_at_300_K_per_cm3": 3.8e+20, "distance_to_the_next_conduction_band_of_its_spin_eV": 0.04, "hole_mass_mₑ": 1.4, "hole_masses_by_direction_mₑ": {"at 4° from a": 0.93, "along b": 1.1, "at 4° from the normal to the ab plane": 4.5}, "hole_density_of_states_mass_mₑ": 1.5, "effective_density_of_valence_states_at_300_K_per_cm3": 4.5e+19, "distance_to_the_next_valence_band_of_its_spin_eV": 0.02}, "structure": {"cell": {"a": 7.933, "b": 13.613, "c": 8.252, "beta": 108.35}, "sites": [["Tl", "2a", 0, 0, 0], ["Tl", "4g", 0, 0.3269, 0], ["Pb", "4h", 0, 0.1652, 0.5], ["U", "2d", 0, 0.5, 0.5], ["Te", "4i", 0.2678, 0, 0.7299], ["Te", "8j", 0.2283, 0.3441, 0.7198]], "relaxed_in": "r²SCAN+rVV10", "starting_structure": "a calculated one from the Alexandria database"}, "ground_state": {"method": "r²SCAN+rVV10", "program": "dft", "energy_above_hull_meV_per_atom": 0, "magnetic_order": "antiferromagnetic"}, "notes_on_the_results": {"notes": ["The magnetic cell is twice as large as the crystal's primitive cell. That folds the bands, so the next band can be the same one, brought from another wavevector.", "The remaining notes are on the crystal's structure and ground state.", "The ground state's band edges weren't searched for again with spin–orbit coupling, so its gap with that may be too wide."], "on_the_method": {"known_error": "We have no test on magnets or on bands as narrow as its electrons', whose masses depend strongly on the functional, and whose real carriers often hop as small polarons."}}, "run_times": {"this_property": ["r²SCAN+rVV10 single point with band energies, 7 runs (24 atoms, 50 k-points, spin-polarised): from 41 s (bands at 1 k-point) to 9.5 min (bands at 320 k-points) on 16 vCPUs (Intel Xeon), summing to 38 min.", "BoltzTraP2, band interpolation and Boltzmann transport (24 atoms, 18 bands, 581 irreducible k-points): 15 s on 4 vCPUs (AMD EPYC).", "Together these used 10 vCPU-hours."]}}